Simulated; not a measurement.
{"formula": "Zr2CoAs", "space_group": "Amm2", "property": "relaxed structure and formation energy", "method": {"name": "r²SCAN", "program": "dft", "known_error": "On magnetic metals in our tests, it missed measured formation enthalpies by 0.08 eV per atom and volumes by 2% on average. Its competing phases and elements may have used any of our builds. Put on one zero, their energies agreed within 0.13 meV per atom in nine of ten, but about one magnetic run in fifty ended in another state."}, "notes": ["A learned potential took the relaxation's first steps, and DFT finished it. No distortion of lower symmetry was looked for, except any that an order of spins or orbitals brings, so the crystal may be unstable against one.", "The hull is built from a list of measured and predicted phases of these elements, in the same method. Most of those were relaxed by a learned potential and then loosely by DFT, which in a few left the potential's cell as it was.", "In our tests the cohesive energies of 22 transition metals missed by 0.4 eV per atom on average, and a compound carries its elements' errors in proportion.", "The states at the Fermi level are averaged over about 0.1 eV.", "A label such as Zr1 counts that element's sites, in the structure's order.", "The formation energy is relative to ω-Zr (lower in r²SCAN than its usual form), ferromagnetic fcc Co (lower in r²SCAN than its usual form) and black As (not its usual form).", "r²SCAN puts the magnetic metals Cr, Fe and Co too low in energy beside many of their compounds, so one that has been made can seem unstable, most of all where that element is among its competing phases. In our tests, the formation energies of CoSb, Co₂P, Zr₂Co, HfCo₂, FeGe, FeSi and Cr₃Si lay about 0.1 to 0.2 eV per atom above measured ones, but those of Pt's alloys with Cr or Fe (CrPt₃, FePt, FePt₃ and Fe₃Pt) lay about as far below.", "r²SCAN can give a metal moments that are too large, or that the real one lacks, and can choose the wrong order."], "caution": "Some of these results are doubtful; see the notes after them.", "structure": {"cell": {"a": 3.804, "b": 3.721, "c": 10.063}, "sites": [["Zr", "2a", 0, 0, 0], ["Zr", "2b", 0.5, 0, 0.2891], ["Co", "2a", 0, 0, 0.7361], ["As", "2b", 0.5, 0, 0.5737]], "relaxed_in": "r²SCAN", "before_relaxation": {"source": "a calculated one from the Alexandria database", "space_group": "Amm2", "cell": {"a": 3.822, "b": 3.695, "c": 10.054}, "sites": [["Zr", "2a", 0, 0, 0], ["Zr", "2b", 0.5, 0, 0.2918], ["Co", "2a", 0, 0, 0.7315], ["As", "2b", 0.5, 0, 0.5749]]}}, "values": {"formation_energy_eV_per_atom": -0.805, "energy_above_hull_meV_per_atom": 39, "cohesive_energy_eV_per_atom": 5.55, "band_gap_eV": 0.0, "states_at_fermi_level_per_eV_per_atom": 0.45, "unenhanced_sommerfeld_coefficient_mJ_per_K2_per_mol_of_atoms": 1.06, "density_g_per_cm3": 7.37, "volume_Å3_per_atom": 17.81, "magnetic_order": "antiferromagnetic", "kind_of_order_is_decided_in_this_method": true, "net_moment_μB_per_formula_unit": 0.0, "dimensions_of_bonding": 3, "is_polar": true, "nearest_neighbours_Å": {"Co–As": 2.51, "Zr–Co": 2.66}, "neighbours": {"Zr1": "3 Co (1 at 2.66 and 2 at 3.02 Å), 4 As at 2.76 Å and 10 Zr at 3.40 to 3.80 Å", "Zr2": "4 Co at 2.71 Å, 3 As at 2.86 Å and 6 Zr (4 at 3.40 and 2 at 3.48 Å)", "Co": "2 As at 2.51 Å and 7 Zr (1 at 2.66, 4 at 2.71 and 2 at 3.02 Å)", "As": "2 Co at 2.51 Å (99° apart) and 7 Zr (4 at 2.76 and 3 at 2.86 Å)"}, "shortest_distances_of_other_pairs_Å": {"Co–Co": 3.72}, "lowest_mixture_of_other_formulas": [{"formula": "Zr3As2", "space_group": "Pnma", "share_of_atoms": 0.625, "formation_energy_eV_per_atom": -1.201, "structure_is_from": "the Materials Project"}, {"formula": "Zr6Co23", "space_group": "Fm-3m", "share_of_atoms": 0.213, "formation_energy_eV_per_atom": -0.195, "structure_is_from": "the Materials Project"}, {"formula": "ZrCo", "space_group": "Pm-3m", "share_of_atoms": 0.162, "formation_energy_eV_per_atom": -0.318, "structure_is_from": "the Materials Project"}], "energy_above_that_mixture_meV_per_atom": 39}, "notes_on_the_results": {"notes": ["Through its 4 As, Zr1 shares edges with 6 Zr, and corners with 12 Zr (Zr–As–Zr 74 to 149°). Through its 3 As, Zr2 shares edges with 2 Zr, and corners with 14 Zr (Zr–As–Zr 74 to 139°). That count leaves out Co.", "Another structure of this formula, one built by analogy with a form of Zr₂CoP, in space group P2_1/m, lies 17 meV per atom below the crystal. That structure has a formation energy of −0.821 eV per atom and 17.7 Å³ per atom, and is listed with 8 atoms in its primitive cell. On its own mesh of k-points, that structure's gap is zero in r²SCAN (a full calculation may find another magnetic order, and a gap that differs by about 1 eV).", "In its magnetic order, a distortion strains the crystal by up to 0.2%, which is averaged out in the structure that is given."]}, "run_times": {"relaxation_and_ground_state": ["The learned potential PET-OMat, first guess at the structure, which DFT may not use (4 atoms): 6 s on 4 vCPUs (Intel Xeon).", "r²SCAN single point, 10 runs: from 8 s (4 atoms, 480 k-points, light settings) to 24 s (8 atoms, 240 k-points, spin-polarised, light settings) on 4 vCPUs (AMD EPYC), summing to 2.4 min.", "r²SCAN single point, 5 runs (spin-polarised): from 12 s (8 atoms, 270 k-points, light settings) to 27 s (8 atoms, 640 k-points) on 16 vCPUs (AMD EPYC), summing to 89 s.", "r²SCAN relaxation, 3 runs (spin-polarised): from 13 s (4 atoms, 560 k-points, 6 steps) to 51 s (4 atoms, 2,940 k-points, 5 steps) on 16 vCPUs (AMD EPYC), summing to 1.8 min.", "r²SCAN single point with band energies (8 atoms, 640 k-points, bands at 447 k-points, spin-polarised): 66 s on 16 vCPUs (AMD EPYC).", "Together these used 80 vCPU-minutes."]}}